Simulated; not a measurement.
{"formula": "Fe2NiRh", "space_group": "I4/mmm", "property": "orbital make-up of the electronic states", "method": {"name": "r²SCAN, with Löwdin's projections of the states", "program": "our DFT code", "known_error": "In our tests on 61 crystals, our DFT code and VASP agreed within 0.05 eV on a centre and 1 point on a share nine times in ten, but another choice of orbitals often changes a share by 10 to 60% of itself, and typically moves a centre by 0.1 eV, or by 0.3 for an early metal's d and 0.7 for a metal's p."}, "notes": ["Our DFT code projects the states on free atoms' orbitals, made orthogonal by Löwdin's method, and our own script averages over energy, so counts and shares are approximate.", "A shell's centre is the mean energy of the middle 80% of its filled states, over all its element's atoms, and its marks are the means around their 10% and 90% points. Its count includes its share of the bonds, so a formally empty shell has one too.", "Energies are from the Fermi level, and states are counted down to −12 eV. A shell may have gaps between its marks, so its centre is a mean and needn't be a level. Weight in a distant band can pull a mark far out, and the centre too.", "Densities of states are of both spins, and are converged to about 5%, except beside narrow peaks and in dips. Those at the Fermi level are averaged over about 0.1 eV, so beside a steep edge they take in its tail.", "The rest of the states lies in shells that aren't named, such as most elements' outer s, or in no orbital, as between the atoms. Most metals' empty p shells aren't projected on, so their neighbours' counts and shares take in part of that weight.", "The remaining notes are on the crystal's structure and ground state.", "r²SCAN puts the magnetic metals Cr, Fe and Co too low in energy beside many of their compounds, so one that has been made can seem unstable, most of all where that element is among its competing phases.", "r²SCAN can give a metal moments that are too large, or that the real one lacks, and can choose the wrong order."], "caution": "The crystal's structure or ground state is in some doubt; see the notes after the results.", "structure": {"cell": {"a": 3.843, "c": 6.749}, "sites": [["Fe", "4d", 0, 0.5, 0.25], ["Ni", "2a", 0, 0, 0], ["Rh", "2b", 0, 0, 0.5]], "relaxed_in": "r²SCAN", "starting_structure": "a calculated one from the Alexandria database"}, "values": {"filled_shells": {"Fe 3d": {"electrons_per_atom": 6.5, "centre_eV": -3.5, "lower_mark_eV": -5.4, "upper_mark_eV": -1.1}, "Ni 3d": {"electrons_per_atom": 8.8, "centre_eV": -2.33, "lower_mark_eV": -4.2, "upper_mark_eV": -1.1}, "Rh 4d": {"electrons_per_atom": 8.5, "centre_eV": -3.1, "lower_mark_eV": -5.3, "upper_mark_eV": -1.1}}, "states_at_the_fermi_level_per_eV_per_atom": 0.8, "mean_states_per_eV_per_atom_in_ranges_from_the_fermi_level": {"−1.5 to 0 eV": 0.93, "−0.3 to 0 eV": 0.69, "0 to 0.3 eV": 0.82, "0 to 1.5 eV": 0.99}, "shares_at_the_fermi_level_percent": {"Fe 3d": 59, "Ni 3d": 21, "Rh 4d": 9, "the rest": 12}, "states_at_the_fermi_level_per_eV_per_atom_of_its_element": {"Fe 3d": 0.94, "Ni 3d": 0.66, "Rh 4d": 0.28}}, "ground_state": {"method": "r²SCAN", "program": "our DFT code", "energy_above_hull_meV_per_atom": 72, "magnetic_order": "ferromagnetic"}, "notes_on_the_results": {"notes": ["Within 1.5 eV of the Fermi level the density of states, per eV and atom and averaged over about 0.1 eV, is highest (2.04) at the lower end of that range. Within 1.5 eV of the Fermi level it is lowest (0.53) at −0.75 eV.", "The remaining notes are on the crystal's structure and ground state.", "The ground state leaves out spin–orbit coupling, which is strong on Rh, and can change or remove the moments, and with them the order and any gap."]}, "run_times": {"this_property": ["Our DFT code, r²SCAN single point with density of states (4 atoms, 11×11×11 k-mesh, 20×20×20 k-mesh for the density of states, spin-polarised): 29 s on 16 vCPUs (AMD EPYC)."]}}